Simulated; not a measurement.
{"formula": "Zr4BN", "space_group": "Imma", "property": "electron–phonon coupling and superconductivity", "method": {"name": "Harmonic phonons and their coupling to the electrons by linear response in r²SCAN, without spin–orbit coupling, and then the isotropic Eliashberg equations, with an assumed μ* of 0.13, the conventional value (arXiv:cond-mat/9604124), which we take at the phonons' root mean square energy", "program": "dft", "known_error": "In our tests on 39 superconductors it gave 0.3 to 5.5 times the measured transition temperature, and typically 1.3 times, on 20 its λ was typically 1.5 times the value inferred from experiment, and a few metals that hardly superconduct, or don't, got transitions of up to 12 K."}, "notes": ["The mesh of phonons stands for a supercell 13 Å wide. The electrons' smearing of 0.4 eV, with which the phonons were calculated, can hide a weak charge-density wave. For the sums over the Fermi surface, the phonons and their coupling were interpolated onto a much denser mesh.", "A transition temperature of zero means that none was found down to 0.1 K."], "structure": {"cell": {"a": 6.631, "b": 6.743, "c": 9.462}, "sites": [["Zr", "8h", 0, 0.0185, 0.2461], ["Zr", "8i", 0.2456, 0.25, 0.0088], ["B", "4a", 0, 0, 0], ["N", "4c", 0.25, 0.25, 0.25]], "relaxed_in": "r²SCAN", "starting_structure": "a calculated one from the Alexandria database"}, "values": {"electron_phonon_coupling_lambda": 0.2, "lambda_by_the_element_that_moves": {"Zr": 0.16, "B": 0.02, "N": 0.02}, "three_lowest_branches_share_of_lambda_percent": 15, "most_strongly_coupled_share_of_the_zone_that_gives_half_of_lambda_percent": 45, "superconducting_temperature_K": 0.0, "superconducting_temperature_at_other_mu_star_K": {"0.10": 0, "0.16": 0}, "superconducting_temperature_anisotropic_K": 0.0, "sommerfeld_coefficient_with_phonon_enhancement_mJ_per_K2_per_mol_of_formula_units": 5.8, "states_of_both_spins_at_fermi_level_per_eV_per_atom": 0.34, "plasma_energy_eV": 2.6, "root_mean_square_fermi_speed_1e6_m_per_s": 0.37, "coupling_weighted_logarithmic_mean_phonon_energy_meV": 23, "coupling_weighted_root_mean_square_phonon_energy_meV": 34, "lambda_times_mean_square_phonon_energy_meV2": 230, "phonon_energy_below_which_half_of_lambda_lies_meV": 21, "highest_phonon_energy_meV": 80}, "ground_state": {"method": "r²SCAN", "program": "dft", "energy_above_hull_meV_per_atom": 51, "magnetic_order": "none"}, "notes_on_the_results": {"notes": ["With an eighth of the points on the mesh for the Fermi surface, λ comes out within 1%. The full mesh's density of states is within 3% of the converged one. The phonons' own mesh wasn't refined."]}, "run_times": {"this_property": ["r²SCAN single point, 2 runs (12 atoms): 8 s (48 k-points) and 26 s (432 k-points) on 4 vCPUs (Intel Xeon Platinum 8488C).", "r²SCAN relaxation (12 atoms, 192 k-points, 4 steps): 9 s on 16 vCPUs (Intel Xeon).", "r²SCAN DFPT electron–phonon coupling with its ground state, Boltzmann resistivity and Eliashberg equations (12 atoms, 6×6×6 k-mesh, 2×2×2 q-mesh, 14×14×14 fine k- and q-mesh): 19 min on 60 vCPUs (Intel Xeon).", "Together these used 20 vCPU-hours."]}}